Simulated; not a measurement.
{"property": "hyperfine couplings of a paramagnetic defect, as ESR and ENDOR would see them", "host": "4H-SiC", "formula": "SiC", "defect": "Se on a site of C", "symbol": "Se_C", "charge": 1, "spin_S": "1/2", "lies_on": "the hexagonal site of C", "method": "Every coupling is calculated by DFT, and not measured, in the plane-wave PAW program VASP 6.6.1 (a patched build), with the tensors as in Szász, Hornos, Marsman and Gali (Phys. Rev. B 88, 075202). Each is under its method's name: the screened hybrid HSE06; DD-PBE0, an unscreened hybrid with a share of 1/ε∞ = 0.151 of exact exchange (with ε∞ from r²SCAN in our DFT code); the meta-GGA r²SCAN; or the GGA PBEsol. With less exact exchange a trapped carrier tends to spread further. The cell has 160 sites, on r²SCAN's lattice from our DFT code, with the Γ point alone, a cutoff of 400 eV and the PAW files C, Se_GW and Si_GW. The starting structure and the spin came from an earlier search over sites, shapes and spins, in r²SCAN and HSE06 in our DFT code. HSE06 relaxed it at that spin, aiming at forces under 0.05 eV/Å. Each method was then made self-consistent at that one structure and spin, from HSE06's orbitals. To show the one k-point's error, which is probably smaller in the hybrids, PBEsol was also run on a 2×2×2 Monkhorst–Pack mesh. The contact term includes VASP's perturbative term for the core's polarisation at C, which VASP finds with a GGA's potential in every method. It leaves out the frozen core's polarisation at Se and Si. The calculation is scalar-relativistic, with no spin–orbit coupling, and so has no g shift and no orbital term. It has no vibrations either. Nuclear spins, moments and abundances are from EasySpin's table, after Stone (IAEA INDC(NDS)-0658 and 0650).", "lab_check": "For nuclei other than transition-metal guests' own, the method passed its check against 73 measured couplings of 45 centres: HSE06's median error in a coupling's size was 7%, with 65 within 30%. DD-PBE0's was 7%, r²SCAN's 10% and PBEsol's 19%. HSE06's median error in 16 measured quadrupole couplings' sizes was 8%, and 58 of 71 centres had the point group of their source's model. Signs weren't checked, and many of the measured values were read from abstracts or from others' tables. Another 8 measured centres have no finished calculation.", "known_error": "In tests in HSE06 on a few centres, the largest coupling of the atom with the most spin changed by up to 7% in a cell twice as large (5 centres, in SiC, AlN, Si₃N₄ and HfO₂), by up to 3% with a higher cutoff and finer grids (9 centres), and by under 1% when relaxed further (10). In the first two of those tests, weaker couplings changed by up to 11% and 6%. All of those were at the Γ point. For five more centres in smaller cells of InGaZnO₄, In₂O₃ and ZnO, three of them at a mean-value point, the higher cutoff and finer grids changed none by over 4%. In narrower gaps the spin reaches further, and the errors are larger: for Se⁺ in Si, in PBEsol, 512 sites on a mesh changed the nearest Si's coupling by about 20%, and a weaker one by over a factor of two. Each PAW file was tested on a few small radicals or free ions, against all-electron X2C in PySCF in the same functional, with the coupling's operator by our own code. Each isotope below has VASP's error in a for the worst test with s-like spin, and for the worst with pure p or d spin, whose a comes from polarisation alone, where there was such a test. Those errors are percentages of the all-electron HSE06 value, and a positive one lies on the side away from zero. With p or d spin, much of r²SCAN's and PBEsol's difference from HSE06 in a is this error in the core's treatment, so b and the atoms' spins compare the functionals more fairly. The field gradients weren't tested in that way. Quadrupole couplings of B, Zn, Ga, Ge and In may be somewhat off. Searching 47 defects again, with three times the random moves, found a state that was over 0.1 eV lower at 5 of their 154 stable charges (3%), all in oxides.", "definitions": "Couplings are for H = S·A·I, with the state's whole spin S, and include the sign of the isotope's magnetic moment. The isotropic part a is the contact term. The axial part b is half of the dipolar principal value of largest size, so an axial tensor has a + 2b along its axis and a − b across it. At g = 2, 28.0 MHz splits a line by 1 mT. Vzz is the electric field gradient's principal value of largest size, and η is |Vxx − Vyy|/|Vzz|. In the methods other than HSE06, b and Vzz are from the principal values whose axes lie nearest to HSE06's. An atom's spin is the net spin, in electrons, of all the space that is nearer to it than to any other atom, so a vacancy's is shared among its neighbours. The parts by angular momentum are those within its PAW sphere, which misses much of a diffuse orbital and can take in some of a neighbour's. Places are in Å from the defect's middle. They and the axes are in the Cartesian frame of the primitive cell below. A small v is a vacancy.", "structure_in_HSE06": {"in_words": "One Se lies on a 4-fold site of C, with 4 Si at 2.24 to 2.35 Å.", "atoms_as_element_x_y_z_spin": ["Se 0.00 0.00 0.00 0.02", "Si -0.06 2.13 0.71 0.02", "Si -1.87 -1.01 0.70 0.02", "Si -0.06 0.03 -2.25 0.00", "Si 1.92 -1.11 0.78 0.25"]}, "spin_on_all_atoms_by_element": {"HSE06": {"C": 0.28, "Se": 0.02, "Si": 0.7}, "DD-PBE0": {"C": 0.28, "Se": 0.02, "Si": 0.7}, "r²SCAN": {"C": 0.28, "Se": 0.02, "Si": 0.7}, "PBEsol": {"C": 0.29, "Se": 0.02, "Si": 0.69}, "PBEsol on the mesh": {"C": 0.32, "Se": 0.02, "Si": 0.66}}, "isotopes": {"⁷⁷Se": {"I": "1/2", "γ/2π_MHz/T": 8.157, "natural_abundance_percent": 7.63, "tests_on_radicals": {"with s-like spin": {"all_electron_a_in_HSE06_MHz": 1098, "VASP's_error_percent": {"HSE06": 2, "r²SCAN": -3, "PBEsol": 5}}, "with pure p spin": {"all_electron_a_in_HSE06_MHz": -26.3, "VASP's_error_percent": {"HSE06": 36, "r²SCAN": 220, "PBEsol": -86}}, "VASP's_error_in_b_in_HSE06_percent": 2}}, "²⁹Si": {"I": "1/2", "γ/2π_MHz/T": -8.465, "natural_abundance_percent": 4.6832, "tests_on_radicals": {"with s-like spin": {"all_electron_a_in_HSE06_MHz": -416, "VASP's_error_percent": {"HSE06": 1, "r²SCAN": -5, "PBEsol": 2}}, "with pure p spin": {"all_electron_a_in_HSE06_MHz": -145, "VASP's_error_percent": {"HSE06": 3, "r²SCAN": -15, "PBEsol": 8}}, "VASP's_error_in_b_in_HSE06_percent": -1}}, "¹³C": {"I": "1/2", "γ/2π_MHz/T": 10.708, "natural_abundance_percent": 1.07, "tests_on_radicals": {"with s-like spin": {"all_electron_a_in_HSE06_MHz": 288, "VASP's_error_percent": {"HSE06": 1, "r²SCAN": 9, "PBEsol": 5}}, "with pure p spin": {"all_electron_a_in_HSE06_MHz": 83.2, "VASP's_error_percent": {"HSE06": 5, "r²SCAN": 40, "PBEsol": 19}}, "VASP's_error_in_b_in_HSE06_percent": 3}}}, "about_the_shells": "No symmetry was imposed on the runs. The approximate point group has those of the crystal's operations that keep the nearby atoms within 0.07 Å (0.2 Å in a flexible network, if its bonds match), and the main spins and their couplings within 15%, in HSE06 or on a mesh if one was run. Spins and tensors are averaged over it, since the supercell and its k-point often have less symmetry than the defect. Where they split like nuclei by more than that, the group found is too low. A shell is the nuclei of one element that lie about as far from the defect's middle and whose principal values match within about 5% of the largest, by symmetry or by chance. Its values are their mean, and its place, neighbours and axis are those of one of them. Only the defect's own atoms, those with the most spin and the most strongly coupled are given, and none that lies nearly as close to the defect's image in the next cell. The values are for one frozen structure, whose spin can be gathered on fewer atoms than ESR finds. A real centre that hops or tunnels between like distortions shows their average, and one on another of the host's sites may differ.", "approximate_point_group": "Cs", "shells": [{"nucleus": "⁷⁷Se", "count": 1, "role": "the defect's own", "place_Å": "0.00 0.00 0.00", "from_the_nearest_atom_with_the_most_spin_Å": 2.35, "neighbours": "4 Si at 2.24 to 2.35 Å", "spin_on_each_atom": {"HSE06": 0.022, "DD-PBE0": 0.021, "r²SCAN": 0.02, "PBEsol": 0.021, "PBEsol on the mesh": 0.019}, "spin_in_its_sphere_in_HSE06": {"s": 0.008, "p": 0.005, "d": 0.002}, "isotropic_a_MHz": {"HSE06": 285, "DD-PBE0": 290, "r²SCAN": 266, "PBEsol": 293, "PBEsol on the mesh": 253}, "axial_b_MHz": {"HSE06": 6.69, "DD-PBE0": 6.6, "r²SCAN": 6.36, "PBEsol": 6.2, "PBEsol on the mesh": 6.48}, "principal_values_in_HSE06_MHz": [299, 280, 277], "axis_of_b_in_HSE06": "0.43 -0.25 0.87"}, {"nucleus": "²⁹Si", "count": 1, "role": "the one with the most spin in HSE06", "place_Å": "1.92 -1.11 0.78", "neighbours": "3 C at 1.84 Å and 1 Se at 2.35 Å", "spin_on_each_atom": {"HSE06": 0.254, "DD-PBE0": 0.238, "r²SCAN": 0.256, "PBEsol": 0.197, "PBEsol on the mesh": 0.195}, "spin_in_its_sphere_in_HSE06": {"s": 0.009, "p": 0.095, "d": 0.018}, "isotropic_a_MHz": {"HSE06": -63.6, "DD-PBE0": -55.8, "r²SCAN": -75.0, "PBEsol": -44.5, "PBEsol on the mesh": -57.8}, "axial_b_MHz": {"HSE06": -33.2, "DD-PBE0": -31.5, "r²SCAN": -32.9, "PBEsol": -26.6, "PBEsol on the mesh": -25.4}, "principal_values_in_HSE06_MHz": [-130, -30.4, -30.4], "axis_of_b_in_HSE06": "0.81 -0.47 0.36"}, {"nucleus": "¹³C", "count": 1, "place_Å": "1.48 -0.86 2.56", "from_the_nearest_atom_with_the_most_spin_Å": 1.84, "neighbours": "4 Si at 1.84 to 1.89 Å", "spin_on_each_atom": {"HSE06": 0.029, "DD-PBE0": 0.028, "r²SCAN": 0.029, "PBEsol": 0.027, "PBEsol on the mesh": 0.028}, "spin_in_its_sphere_in_HSE06": {"s": 0.007, "p": 0.002}, "isotropic_a_MHz": {"HSE06": 49.9, "DD-PBE0": 49.4, "r²SCAN": 52.1, "PBEsol": 47.6, "PBEsol on the mesh": 35.4}, "core's_part_of_a_in_HSE06_MHz": 1.04, "axial_b_MHz": {"HSE06": 0.94, "DD-PBE0": 0.86, "r²SCAN": 1.01, "PBEsol": 0.77, "PBEsol on the mesh": 1.13}, "principal_values_in_HSE06_MHz": [51.8, 49.2, 48.7], "axis_of_b_in_HSE06": "0.69 -0.40 -0.60"}, {"nucleus": "¹³C", "count": 2, "place_Å": "1.48 -2.69 -0.05", "from_the_nearest_atom_with_the_most_spin_Å": 1.84, "neighbours": "4 Si at 1.84 to 1.89 Å", "spin_on_each_atom": {"HSE06": 0.026, "DD-PBE0": 0.025, "r²SCAN": 0.026, "PBEsol": 0.023, "PBEsol on the mesh": 0.025}, "spin_in_its_sphere_in_HSE06": {"s": 0.003, "p": 0.004}, "isotropic_a_MHz": {"HSE06": 20.8, "DD-PBE0": 19.2, "r²SCAN": 24.5, "PBEsol": 14.7, "PBEsol on the mesh": 18.9}, "core's_part_of_a_in_HSE06_MHz": -0.51, "axial_b_MHz": {"HSE06": 1.82, "DD-PBE0": 1.74, "r²SCAN": 1.93, "PBEsol": 1.54, "PBEsol on the mesh": 1.7}, "principal_values_in_HSE06_MHz": [24.5, 19.1, 18.8], "axis_of_b_in_HSE06": "0.66 0.42 0.63"}, {"nucleus": "¹³C", "count": 3, "place_Å": "3.02 -5.29 -0.03", "from_the_nearest_atom_with_the_most_spin_Å": 4.4, "neighbours": "4 Si at 1.85 to 1.89 Å", "spin_on_each_atom": {"HSE06": 0.011, "DD-PBE0": 0.011, "r²SCAN": 0.011, "PBEsol": 0.01, "PBEsol on the mesh": 0.011}, "spin_in_its_sphere_in_HSE06": {"s": 0.003, "p": 0.005}, "isotropic_a_MHz": {"HSE06": 21.4, "DD-PBE0": 21.2, "r²SCAN": 21.0, "PBEsol": 20.6, "PBEsol on the mesh": 17.8}, "core's_part_of_a_in_HSE06_MHz": -0.43, "axial_b_MHz": {"HSE06": 0.96, "DD-PBE0": 0.92, "r²SCAN": 0.97, "PBEsol": 0.82, "PBEsol on the mesh": 0.95}, "principal_values_in_HSE06_MHz": [23.3, 20.4, 20.4], "axis_of_b_in_HSE06": "0.05 0.74 0.68"}, {"nucleus": "¹³C", "count": 1, "caution": "Some of these results are doubtful; see the notes after them.", "place_Å": "4.57 -2.64 -0.04", "from_the_nearest_atom_with_the_most_spin_Å": 3.17, "neighbours": "4 Si at 1.87 to 1.89 Å", "spin_on_each_atom": {"HSE06": 0.023, "DD-PBE0": 0.022, "r²SCAN": 0.024, "PBEsol": 0.02, "PBEsol on the mesh": 0.02}, "spin_in_its_sphere_in_HSE06": {"s": 0.003, "p": 0.005}, "isotropic_a_MHz": {"HSE06": 19.5, "DD-PBE0": 19.4, "r²SCAN": 22.0, "PBEsol": 18.7, "PBEsol on the mesh": 9.42}, "core's_part_of_a_in_HSE06_MHz": -0.49, "axial_b_MHz": {"HSE06": 1.42, "DD-PBE0": 1.36, "r²SCAN": 1.6, "PBEsol": 1.23, "PBEsol on the mesh": 1.43}, "principal_values_in_HSE06_MHz": [22.4, 18.2, 18.0], "axis_of_b_in_HSE06": "0.67 -0.38 -0.64", "notes_on_the_results": {"caution": ["Between the one k-point and the mesh, PBEsol differs by over a third in this shell's largest hyperfine coupling, so every method is rough there."]}}, {"nucleus": "²⁹Si", "count": 2, "caution": "Some of these results are doubtful; see the notes after them.", "place_Å": "-0.06 -3.53 0.60", "from_the_nearest_atom_with_the_most_spin_Å": 3.14, "neighbours": "4 C at 1.87 to 1.90 Å", "spin_on_each_atom": {"HSE06": 0.014, "DD-PBE0": 0.014, "r²SCAN": 0.014, "PBEsol": 0.015, "PBEsol on the mesh": 0.014}, "spin_in_its_sphere_in_HSE06": {"s": 0.002, "p": 0.003, "d": 0.002}, "isotropic_a_MHz": {"HSE06": -19.6, "DD-PBE0": -20.5, "r²SCAN": -20.5, "PBEsol": -22.8, "PBEsol on the mesh": -11.9}, "axial_b_MHz": {"HSE06": -1.29, "DD-PBE0": -1.31, "r²SCAN": -1.41, "PBEsol": -1.28, "PBEsol on the mesh": -1.21}, "principal_values_in_HSE06_MHz": [-22.1, -18.4, -18.2], "axis_of_b_in_HSE06": "-0.15 -0.35 0.93", "notes_on_the_results": {"caution": ["Between the one k-point and the mesh, PBEsol differs by over a third in this shell's largest hyperfine coupling, so every method is rough there."]}}, {"nucleus": "²⁹Si", "count": 1, "place_Å": "3.05 -1.76 3.12", "from_the_nearest_atom_with_the_most_spin_Å": 2.68, "neighbours": "4 C at 1.88 to 1.90 Å", "spin_on_each_atom": {"HSE06": 0.057, "DD-PBE0": 0.054, "r²SCAN": 0.056, "PBEsol": 0.048, "PBEsol on the mesh": 0.047}, "spin_in_its_sphere_in_HSE06": {"p": 0.003, "d": 0.013}, "isotropic_a_MHz": {"HSE06": 3.78, "DD-PBE0": 3.68, "r²SCAN": 5.2, "PBEsol": 1.38, "PBEsol on the mesh": 0.41}, "axial_b_MHz": {"HSE06": -2.02, "DD-PBE0": -2.03, "r²SCAN": -1.91, "PBEsol": -1.94, "PBEsol on the mesh": -1.73}, "principal_values_in_HSE06_MHz": [5.94, 5.65, -0.26], "axis_of_b_in_HSE06": "0.11 -0.06 0.99"}], "agreement_between_methods": {"about": "Each is against HSE06. The overlap is 1 − Σ|s − s′|/Σ(|s| + |s′|) over all atoms, and is 1 where their spins are the same. The counts and the mean are over the shells above that have a principal value of 5 MHz or more in HSE06, and the mean is of the changes' sizes, in the principal value whose axis lies nearest to that of HSE06's largest.", "DD-PBE0": {"overlap_of_the_atoms'_spins": 0.97, "shells_with_the_same_sign_of_a": "8 of 8", "same_strongest_shell": true, "mean_change_in_the_largest_principal_value_percent": 3}, "r²SCAN": {"overlap_of_the_atoms'_spins": 0.99, "shells_with_the_same_sign_of_a": "8 of 8", "same_strongest_shell": true, "mean_change_in_the_largest_principal_value_percent": 10}, "PBEsol": {"overlap_of_the_atoms'_spins": 0.89, "shells_with_the_same_sign_of_a": "8 of 8", "same_strongest_shell": true, "mean_change_in_the_largest_principal_value_percent": 16}}, "host_crystal": {"space_group": "P6_3mc", "primitive_cell_Å": ["3.0779 0.0000 0.0000", "-1.5390 2.6655 0.0000", "0.0000 0.0000 10.0772"], "supercell_matrix": [[0, 4, 0], [2, -1, -1], [-5, -2, 0]], "nearest_image_Å": 12.3}, "run_times": ["a rough start in PBEsol or PBEsol+U, an HSE06 relaxation, and the couplings in HSE06 and then in the three other methods, and in PBEsol on a mesh, in VASP (160 atoms): 3,260 s on 16 vCPUs (Intel Xeon)."]}